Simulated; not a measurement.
{"formula": "RaPb2S3", "space_group": "Immm", "property": "effective masses", "method": {"name": "r²SCAN+rVV10 without spin–orbit coupling or phonons, as the bare bands' conductivity masses, averaged over each edge's carriers at 300 K", "program": "The DFT code and BoltzTraP2 26.3.1", "known_error": "Without spin–orbit coupling, masses in compounds of Tl, Pb, Bi, Po or At can be far off, and in our tests on two lead chalcogenides were about four times the measured ones or more."}, "notes": ["A carrier's mass is the harmonic mean over directions.", "The distance to the next band is the least at one k-point, among the states within 0.1 eV of the edge.", "Spin–orbit coupling on its heavy atoms can change the masses markedly.", "Coordinates of k are in the reciprocal axes of the conventional cell.", "The remaining notes are on the crystal's structure and ground state.", "Nearly all the compounds of Ra from which the hull is built are copies of like elements' compounds, so a missing competing phase is likelier than usual.", "Without spin–orbit coupling, the gap in r²SCAN+rVV10 of a compound of Pb, Bi or Po can be far wider than the real one, as it is in PbTe and Bi₂Te₃.", "With spin–orbit coupling a gap in r²SCAN+rVV10 is usually too narrow, so it needn't be nearer the real one than the gap without."], "structure": {"cell": {"a": 4.325, "b": 6.194, "c": 13.119}, "sites": [["Ra", "2a", 0, 0, 0], ["Pb", "4i", 0, 0, 0.333], ["S", "2d", 0.5, 0, 0.5], ["S", "4j", 0.5, 0, 0.1809]], "relaxed_in": "r²SCAN+rVV10", "starting_structure": "a guess, made by putting other elements into another crystal's structure, with its cell estimated from like compounds, by learned potentials and a fit to DFT's volumes"}, "values": {"electron_mass_mₑ": 0.31, "electron_masses_by_direction_mₑ": {"along b": 0.13, "along a": 0.77, "along c": 1.6}, "electron_density_of_states_mass_mₑ": 1.1, "effective_density_of_conduction_states_at_300_K_per_cm3": 3e+19, "conduction_bottom_at": "zone-boundary point k = (0.5, 0.5, 0)", "distance_to_the_next_conduction_band_eV": 0.03, "hole_mass_mₑ": 0.45, "hole_masses_by_direction_mₑ": {"along b": 0.34, "along c": 0.4, "along a": 0.79}, "hole_density_of_states_mass_mₑ": 0.72, "effective_density_of_valence_states_at_300_K_per_cm3": 1.5e+19, "valence_top_at": "zone-boundary point k = (0.5, 0.5, 0.5)", "distance_to_the_next_valence_band_eV": 0.64}, "ground_state": {"method": "r²SCAN+rVV10", "program": "dft", "energy_above_hull_meV_per_atom": 27, "magnetic_order": "none"}, "run_times": {"this_property": ["r²SCAN+rVV10 single point with band energies (6 atoms, 48 k-points, bands at 65 k-points): 15 s on 4 vCPUs (Intel Xeon).", "r²SCAN+rVV10 single point with band energies, 5 runs (6 atoms, 48 k-points): from 9 s (bands at 262 k-points) to 16 s (bands at 320 k-points) on 16 vCPUs, summing to 56 s.", "BoltzTraP2, band interpolation and Boltzmann transport (6 atoms, 4 bands, 822 irreducible k-points): 43 s on 4 vCPUs (Intel Xeon).", "Together these used 19 vCPU-minutes."]}}